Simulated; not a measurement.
{"material": "amorphous B₀.₇La₀.₃O₁.₀₉N₀.₂₇ on GaN", "family": "amorphous insulators on GaN and silicon carbide", "design": {"channel": "GaN", "host": "B", "guest": "La", "share": 0.3, "nitrogen": 0.2}, "what": "one cell of amorphous B₀.₇La₀.₃O₁.₀₉N₀.₂₇", "formula": "La15B35N14O54", "method": "Quenched from the melt with the learned potential PET-MAD, which also gave the vibrations, and relaxed with its cell in r²SCAN (our DFT code). The gap with vibrations is from one snapshot, so its difference from the gap at rest is noisy. A gap is at Γ. It passes over one filled level for every 20 anions, and up to as many empty ones that are spread over fewer than ten atoms. The optical permittivity is from r²SCAN in VASP.", "check_against_measurements": {"summary": "Barriers for holes were compared with 18 photoemission values from three groups, mostly of simple oxides on GaN. A change of insulator within one group's values was 0.63 eV off, against 1.03 eV for predicting no change, but among the metal oxides alone it was hardly better than predicting no change. Barriers for electrons failed the same check (1.6 eV off, no better than no change), and oxynitrides, the interface's own dipole and the other properties are unchecked.", "properties": {"barrier for holes": {"bar": "missed, with an error in a change of 0.63 eV, where 0.5 was allowed and predicting no change gives 1.03", "least_change_taken_as_resolved": "0.65 eV"}}, "failed": {"barrier for electrons": "an error in a change of 1.63 eV, against a bar of 0.50 and 1.60 for predicting no change"}}, "caveats": ["The hybrid's gaps of these glasses can miss those of real films by about 2 eV either way. Silica's is 9.9 eV against a measured 8.9 (Afanas'ev and Stesmans, 2000), and MgO's barriers on GaN are 2.3 eV for holes and 0.1 for electrons, against a measured 1.2 and 2.8 (Supardan and colleagues, 2019)."], "caution": "Some of these results are doubtful; see the notes after them.", "quench_ps": 14.1, "partly_crystallised": false, "density_g_cm3": 3.502, "optical_permittivity_zz": 2.994, "gap_ev": {"r2scan": 4.349, "hse06": 5.324, "dielectric_dependent_pbe0": 6.765, "dielectric_dependent_pbe0_with_vibrations": 6.528}, "cations": {"B": {"anions_around": 2.886, "median_bond_angstrom": 1.391}, "La": {"anions_around": 7.4, "median_bond_angstrom": 2.536}}, "largest_force_left_ev_angstrom": 0.059, "structure_from_learned_potential": {"lattice_angstrom": [[11.862, 0.0, 0.0], [0.0, 11.862, 0.0], [0.0, 0.0, 11.862]], "sites_fractional": [["O", 0.8936, 0.4421, 0.3966], ["O", 0.1534, 0.8063, 0.7443], ["La", 0.1789, 0.2209, 0.8894], ["O", 0.6893, 0.3694, 0.6951], ["B", 0.6133, 0.0624, 0.7561], ["B", 0.3292, 0.3681, 0.7003], ["B", 0.3378, 0.8916, 0.9861], ["B", 0.5949, 0.1298, 0.0529], ["O", 0.4006, 0.1075, 0.1941], ["La", 0.9845, 0.2476, 0.3647], ["O", 0.5152, 0.0383, 0.4338], ["B", 0.3635, 0.0703, 0.0927], ["La", 0.5001, 0.8614, 0.627], ["N", 0.6841, 0.1948, 0.1097], ["B", 0.247, 0.8261, 0.8124], ["B", 0.2533, 0.5, 0.2793], ["B", 0.8757, 0.73, 0.2926], ["O", 0.2977, 0.2629, 0.7293], ["O", 0.4732, 0.6515, 0.6022], ["B", 0.0551, 0.827, 0.6803], ["O", 0.6939, 0.0665, 0.2747], ["B", 0.7211, 0.162, 0.2209], ["O", 0.0518, 0.8863, 0.0125], ["B", 0.7833, 0.3191, 0.7321], ["O", 0.5025, 0.4906, 0.9436], ["O", 0.3972, 0.4409, 0.7771], ["B", 0.9422, 0.2208, 0.6191], ["La", 0.2348, 0.2385, 0.2127], ["O", 0.552, 0.7578, 0.8176], ["O", 0.506, 0.8193, 0.4202], ["O", 0.6516, 0.3995, 0.0504], ["O", 0.3526, 0.0236, 0.5512], ["O", 0.8899, 0.5646, 0.5704], ["B", 0.018, 0.3542, 0.0823], ["O", 0.0971, 0.0336, 0.8858], ["O", 0.6489, 0.6609, 0.5035], ["N", 0.0503, 0.7802, 0.5676], ["O", 0.1796, 0.9012, 0.2673], ["O", 0.1575, 0.3005, 0.378], ["B", 0.3271, 0.4148, 0.4765], ["B", 0.1406, 0.7401, 0.5172], ["B", 0.5514, 0.5995, 0.5378], ["La", 0.2882, 0.6129, 0.6776], ["La", 0.7045, 0.063, 0.4983], ["N", 0.3509, 0.7784, 0.7765], ["O", 0.6769, 0.4109, 0.3021], ["O", 0.5994, 0.13, 0.6617], ["O", 0.387, 0.3242, 0.4327], ["B", 0.4461, 0.7822, 0.8501], ["N", 0.295, 0.5076, 0.4001], ["B", 0.4276, 0.4222, 0.8894], ["B", 0.6807, 0.6773, 0.3877], ["La", 0.525, 0.9513, 0.2447], ["N", 0.2361, 0.6974, 0.4831], ["O", 0.0475, 0.1438, 0.185], ["O", 0.8223, 0.3536, 0.8388], ["O", 0.9895, 0.3769, 0.1913], ["O", 0.7827, 0.2462, 0.2829], ["B", 0.9871, 0.0522, 0.2058], ["B", 0.4147, 0.2338, 0.9844], ["O", 0.1858, 0.585, 0.2466], ["La", 0.2348, 0.1905, 0.5274], ["O", 0.3713, 0.3356, 0.9415], ["B", 0.2363, 0.9788, 0.3272], ["O", 0.9268, 0.3752, 0.0056], ["O", 0.612, 0.7889, 0.1319], ["N", 0.3325, 0.1495, 0.007], ["O", 0.942, 0.8303, 0.3025], ["O", 0.9612, 0.8778, 0.7195], ["B", 0.4907, 0.7271, 0.3608], ["O", 0.5398, 0.4943, 0.4951], ["N", 0.3081, 0.4196, 0.5957], ["N", 0.7931, 0.7034, 0.3716], ["B", 0.5783, 0.4966, 0.0338], ["B", 0.5992, 0.6837, 0.1737], ["O", 0.0823, 0.6266, 0.0089], ["O", 0.1213, 0.3218, 0.0474], ["B", 0.3008, 0.63, 0.4106], ["O", 0.6632, 0.2655, 0.4442], ["O", 0.201, 0.0844, 0.3577], ["N", 0.588, 0.6715, 0.3048], ["O", 0.5767, 0.0199, 0.0552], ["La", 0.6512, 0.8881, 0.9319], ["B", 0.1257, 0.5822, 0.9235], ["B", 0.9104, 0.3179, 0.9029], ["La", 0.8311, 0.7699, 0.5721], ["B", 0.127, 0.9389, 0.9394], ["B", 0.9182, 0.9296, 0.3621], ["B", 0.404, 0.0092, 0.451], ["O", 0.6887, 0.9005, 0.6085], ["O", 0.3469, 0.9531, 0.0842], ["N", 0.5939, 0.5778, 0.1164], ["La", 0.5435, 0.3164, 0.5951], ["B", 0.9426, 0.9354, 0.0289], ["O", 0.3492, 0.9553, 0.3599], ["N", 0.5342, 0.2248, 0.001], ["B", 0.8896, 0.5056, 0.4833], ["N", 0.0367, 0.1917, 0.5696], ["N", 0.2368, 0.8834, 0.9203], ["O", 0.859, 0.9329, 0.4573], ["O", 0.9577, 0.0305, 0.3187], ["O", 0.712, 0.0605, 0.8206], ["B", 0.7042, 0.3112, 0.3498], ["La", 0.905, 0.0548, 0.7956], ["O", 0.5342, 0.9847, 0.7877], ["O", 0.9776, 0.2303, 0.8749], ["O", 0.3882, 0.6724, 0.341], ["La", 0.4905, 0.4759, 0.2975], ["O", 0.9141, 0.6617, 0.2074], ["O", 0.4331, 0.8321, 0.9578], ["B", 0.6261, 0.2881, 0.0522], ["La", 0.104, 0.7446, 0.1813], ["La", 0.8245, 0.4819, 0.1856], ["O", 0.3091, 0.4256, 0.211], ["O", 0.8604, 0.9273, 0.9527], ["O", 0.9281, 0.9877, 0.1293], ["O", 0.1711, 0.5396, 0.8366], ["N", 0.8416, 0.2311, 0.6675]]}, "structure_after_r2scan": {"lattice_angstrom": [[11.973, -0.063, -0.438], [-0.063, 11.669, -0.0], [-0.438, -0.0, 11.971]], "sites_fractional": [["O", 0.8955, 0.4334, 0.4004], ["O", 0.1773, 0.9017, 0.6938], ["La", 0.1603, 0.2285, 0.8939], ["O", 0.7052, 0.3853, 0.6469], ["B", 0.6224, 0.0813, 0.7753], ["B", 0.3204, 0.3616, 0.701], ["B", 0.3266, 0.8947, 0.9753], ["B", 0.5797, 0.1364, 0.0624], ["O", 0.3924, 0.0971, 0.1986], ["La", 0.9764, 0.2391, 0.3512], ["O", 0.539, 0.9899, 0.4483], ["B", 0.351, 0.066, 0.094], ["La", 0.5346, 0.8799, 0.6427], ["N", 0.67, 0.2021, 0.124], ["B", 0.2566, 0.8691, 0.7774], ["B", 0.2358, 0.4863, 0.2814], ["B", 0.8651, 0.7155, 0.2671], ["O", 0.2615, 0.2695, 0.7316], ["O", 0.58, 0.6534, 0.6529], ["B", 0.0724, 0.862, 0.6522], ["O", 0.6853, 0.0629, 0.28], ["B", 0.7073, 0.1645, 0.2344], ["O", 0.0608, 0.8736, 0.9906], ["B", 0.7891, 0.3272, 0.6999], ["O", 0.49, 0.4949, 0.9492], ["O", 0.4115, 0.4145, 0.7777], ["B", 0.9372, 0.2107, 0.6008], ["La", 0.2265, 0.2226, 0.2185], ["O", 0.5469, 0.7703, 0.8312], ["O", 0.4729, 0.7613, 0.4876], ["O", 0.6359, 0.4106, 0.068], ["O", 0.3788, 0.0352, 0.5456], ["O", 0.9048, 0.5688, 0.5646], ["B", 0.9949, 0.348, 0.0778], ["O", 0.0817, 0.0388, 0.8817], ["O", 0.6762, 0.6589, 0.4865], ["N", 0.0621, 0.7838, 0.5589], ["O", 0.1875, 0.8762, 0.2774], ["O", 0.1535, 0.2821, 0.3806], ["B", 0.3211, 0.4054, 0.4778], ["B", 0.1535, 0.7314, 0.5291], ["B", 0.5915, 0.6113, 0.5498], ["La", 0.3874, 0.6147, 0.6734], ["La", 0.7188, 0.0738, 0.5038], ["N", 0.3578, 0.8116, 0.7543], ["O", 0.6598, 0.4166, 0.3221], ["O", 0.6085, 0.1375, 0.6732], ["O", 0.3847, 0.3183, 0.4363], ["B", 0.4407, 0.8036, 0.8462], ["N", 0.2838, 0.4969, 0.4007], ["B", 0.4186, 0.4194, 0.8941], ["B", 0.6727, 0.6816, 0.3709], ["La", 0.5237, 0.9424, 0.2422], ["N", 0.2448, 0.677, 0.5075], ["O", 0.0429, 0.1257, 0.1864], ["O", 0.821, 0.363, 0.8091], ["O", 0.9583, 0.3629, 0.1828], ["O", 0.764, 0.248, 0.3073], ["B", 0.9858, 0.0298, 0.2025], ["B", 0.397, 0.2403, 0.9936], ["O", 0.1574, 0.5631, 0.2493], ["La", 0.2258, 0.1709, 0.5313], ["O", 0.3526, 0.3441, 0.9494], ["B", 0.2466, 0.9578, 0.3347], ["O", 0.9127, 0.3758, 0.9901], ["O", 0.6016, 0.7932, 0.1312], ["N", 0.3183, 0.1535, 0.0149], ["O", 0.9298, 0.8135, 0.3002], ["O", 0.9753, 0.892, 0.6967], ["B", 0.4641, 0.7197, 0.385], ["O", 0.5241, 0.5227, 0.5072], ["N", 0.3188, 0.4138, 0.5965], ["N", 0.7718, 0.6735, 0.3172], ["B", 0.5572, 0.5044, 0.0486], ["B", 0.5732, 0.6939, 0.1819], ["O", 0.2049, 0.662, 0.0183], ["O", 0.0993, 0.3146, 0.0566], ["B", 0.2891, 0.6194, 0.4185], ["O", 0.6278, 0.2556, 0.4413], ["O", 0.2102, 0.063, 0.3631], ["N", 0.5605, 0.705, 0.3126], ["O", 0.5628, 0.0242, 0.0615], ["La", 0.6523, 0.8975, 0.9503], ["B", 0.2371, 0.6222, 0.9292], ["B", 0.9002, 0.322, 0.8863], ["La", 0.8514, 0.7729, 0.5734], ["B", 0.1247, 0.9392, 0.9199], ["B", 0.9003, 0.9147, 0.3496], ["B", 0.4232, 0.9934, 0.4551], ["O", 0.7319, 0.922, 0.6368], ["O", 0.3295, 0.9484, 0.0788], ["N", 0.5615, 0.5827, 0.1352], ["La", 0.537, 0.3191, 0.5987], ["B", 0.9545, 0.9157, 0.015], ["O", 0.3629, 0.9374, 0.3656], ["N", 0.5171, 0.2328, 0.012], ["B", 0.8981, 0.5017, 0.4833], ["N", 0.0225, 0.1715, 0.5502], ["N", 0.2345, 0.8976, 0.8935], ["O", 0.8358, 0.919, 0.4363], ["O", 0.9427, 0.0161, 0.3083], ["O", 0.7162, 0.087, 0.8493], ["B", 0.6813, 0.3115, 0.3633], ["La", 0.891, 0.0497, 0.787], ["O", 0.5443, 0.0009, 0.8037], ["O", 0.9649, 0.2315, 0.863], ["O", 0.3632, 0.6686, 0.3414], ["La", 0.4717, 0.4784, 0.3073], ["O", 0.9123, 0.655, 0.1831], ["O", 0.4233, 0.8403, 0.9544], ["B", 0.6108, 0.2969, 0.0663], ["La", 0.1047, 0.733, 0.175], ["La", 0.8039, 0.486, 0.2031], ["O", 0.2942, 0.4156, 0.2151], ["O", 0.8641, 0.9123, 0.9428], ["O", 0.9488, 0.9493, 0.1241], ["O", 0.2694, 0.5807, 0.8397], ["N", 0.8393, 0.2281, 0.6456]]}, "notes_on_the_results": {"known_limit": "Against 12 measured cases on GaN and SiC, ten of this method's conduction edges were within about 0.8 eV, as often high as low. MgO's was about 3 eV too low, and that of an oxide of Al and Ti 1.5 eV too high. So a change in the barrier for electrons between insulators was no better than predicting none. "}, "run_times": ["r²SCAN and HSE06 on the channel's crystal in our DFT code (4 atoms): 11 s on 16 vCPUs (Intel Xeon).", "melt, quench and vibrations of the glass with PET-MAD, 6 runs (118 atoms): 1,949 to 2,752 s each on 4 vCPUs (AMD EPYC).", "r²SCAN relaxation of the glass in our DFT code, 6 runs (118 atoms): 294 to 1,319 s each on 16 vCPUs (AMD EPYC, Intel Xeon).", "levels of the glass in our DFT code, once with HSE06 and twice with dielectric-dependent PBE0, 6 runs (118 atoms): 218 to 695 s each on 16 vCPUs (AMD EPYC, Intel Xeon).", "melt and quench of the insulator on the channel with PET-MAD, 10 runs (304 atoms): 1,348 to 1,981 s each on 16 vCPUs (AMD EPYC).", "r²SCAN relaxation of the stack in our DFT code, 10 runs (394 atoms): 494 to 1,292 s each on 16 vCPUs (AMD EPYC, Intel Xeon)."]}